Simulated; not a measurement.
{"material": "Al0.75Sc0.25N with Ca on 4.17% of the cation sites and Si on 4.17% of the cation sites, stress-free", "series": ["Wurtzites with 2 Ca on cation sites and 2 Si on cation sites, in a cell of 48 formula units, stress-free: the host changes", "Al0.75Sc0.25N with 2 X on cation sites and 2 Si on cation sites, in a cell of 48 formula units, stress-free: the element X changes", "Al0.75Sc0.25N with 2 Ca on cation sites and 2 X on cation sites, in a cell of 48 formula units, stress-free: the element X changes", "Al0.75Sc0.25N with n Ca on cation sites and n Si on cation sites, in a cell of 48 formula units, stress-free: the number n changes"], "method": "Plane-wave PAW DFT in our DFT code, with static nuclei, in a neutral periodic cell of 48 formula units, Al32Sc12Si2Ca2N48. Structures were searched with the learned potential PET-MAD, which also proposed the steps, and relaxed on r²SCAN+rVV10's forces at the k-point (¼, ¼, ¼). Values in r²SCAN, PBEsol and LDA are each relaxed again in that functional, on its own lattice, and HSE06's are single points on the r²SCAN+rVV10 structures. Energies, gaps and charges are taken on four k-points that include Γ, after a search for lower electronic states, which also tries spin in the main method, and in the others if the gap is narrow. A gap is between the last filled and the first empty level there, a defect's included. The smooth cutoff is centred at 570 eV, or 510 eV in HSE06. The cell's size and c/a are free, and it keeps its hexagonal or cubic shape. The cations are in one fixed quasi-random arrangement. VASP 6.6.1 repeated the r²SCAN+rVV10 points at (¼, ¼, ¼) and 600 eV. Coordinations are Hoppe's effective ones, with their weighted bond lengths. The layered structure is the wurtzite's own cell, relaxed with each column's mean buckling held at zero, so it needn't be a minimum. Rock salt and zinc blende have a quasi-random arrangement of their own. Two cells' levels are lined up by the mean electrostatic potential at their N atoms. There is no vibrational, surface or interface energy.", "known_errors": ["The checks against measurements give mean differences, for r²SCAN+rVV10 unless another method is named. Our marks were set beforehand. A value's is in brackets, and changes between compositions or stresses have to be within 50% of their size, with 80% going the right way.", "The lattice constant a, against AlScN and GaScN films: 0.8% off on 13 values (mark 1%); the changes are 31% off; 9 of 9 go the right way. This met our marks.", "The ratio c/a, against AlScN, AlBN, GaScN and ZnMgO films: 0.9% off on 20 values (mark 1.5%); the changes are 33% off; 12 of 12 go the right way. This met our marks.", "The HSE06 gap, against AlScN, AlBN, AlYN and ZnMgO films: 12% off on 13 values (mark 10%); the changes are 39% off; 7 of 8 go the right way. This missed our marks.", "The dopant's share past which rock salt is lower than wurtzite, against where it first appears in films: 33% off on 4 values (mark 25%). This missed our marks. It's 49% against 35 to 40% in AlScN, 37% against 58% in ZnMgO, and 19% against 30% in AlCrN.", "Other dopants weren't checked, nor the effects of vacancies or strain.", "VASP's r²SCAN+rVV10 differs by 1% on 7 energies (of 339 meV per formula unit on average).", "In undoped crystals, on 33 energies (of 350 meV per formula unit on average), the differences from the RPA are 3% for r²SCAN+rVV10, 5% for r²SCAN, 9% for PBEsol, 6% for LDA and 4% for HSE06.", "A doped cell's stress-free phases are searched twice, the second time harder. So a lower form may remain.", "Another quasi-random arrangement of the dopants changed 36 energies between phases by 5% on average, and 27 meV per formula unit at most."], "energy_over_the_wurtzite_phase_meV_per_formula_unit": {"layered hexagonal (held flat)": {"r²SCAN+rVV10": 133.2, "r²SCAN": 143.7, "PBEsol": 93.6, "LDA": 85.0, "HSE06": 131.7, "r²SCAN+rVV10 in VASP": 131.3, "methods_agree_on_the_sign": "yes"}, "rock salt": {"r²SCAN+rVV10": 201.8, "r²SCAN": 246.7, "PBEsol": 115.7, "LDA": 94.0, "HSE06": 208.9, "r²SCAN+rVV10 in VASP": 197.7, "methods_agree_on_the_sign": "yes"}, "zinc blende": {"r²SCAN+rVV10": 125.1, "r²SCAN": 124.1, "PBEsol": 114.6, "LDA": 117.9, "HSE06": 128.2, "r²SCAN+rVV10 in VASP": 124.0, "methods_agree_on_the_sign": "yes"}}, "lowest_of_these": {"r²SCAN+rVV10": "wurtzite", "r²SCAN": "wurtzite", "PBEsol": "wurtzite", "LDA": "wurtzite", "HSE06": "wurtzite", "r²SCAN+rVV10 in VASP": "wurtzite"}, "changes": {"from": "AlN with Sc on 25% of the cation sites, stress-free", "the layered hexagonal (held flat) phase's energy over the wurtzite phase's, in meV per formula unit": {"r²SCAN+rVV10": 21.6, "r²SCAN": 21.4, "PBEsol": 18.8, "LDA": 18.6, "HSE06": 22.0, "methods_agree_on_the_sign": "yes"}, "the rock salt phase's energy over the wurtzite phase's, in meV per formula unit": {"r²SCAN+rVV10": 44.1, "r²SCAN": 44.3, "PBEsol": 41.2, "LDA": 40.6, "HSE06": 48.6, "methods_agree_on_the_sign": "yes"}, "the zinc blende phase's energy over the wurtzite phase's, in meV per formula unit": {"r²SCAN+rVV10": 25.3, "r²SCAN": 25.2, "PBEsol": 21.2, "LDA": 21.4, "HSE06": 24.5, "methods_agree_on_the_sign": "yes"}, "the wurtzite phase's gap, in eV": {"r²SCAN+rVV10": -0.62, "r²SCAN": -0.64, "PBEsol": -0.54, "LDA": -0.53, "HSE06": -0.59, "methods_agree_on_the_sign": "yes"}, "the wurtzite phase's last filled and first empty levels, in eV": {"HSE06": [0.39, -0.2]}}, "phases": {"wurtzite": {"search": "PET-MAD relaxed 51 starts, of which 51 kept this phase, and r²SCAN+rVV10 refined 2.", "r²SCAN+rVV10": {"a_A": 3.239, "c_A": 5.019, "c_over_a": 1.549, "mean_u": 0.3918, "least_and_most_buckling_of_a_column_A": [0.32, 0.68], "volume_per_cation_site_A3": 22.8, "by_element": {"Al": {"coordination": 3.9, "bond_A": 1.902, "bader_charge_e": 2.49}, "Si": {"coordination": 3.9, "bond_A": 1.778, "bader_charge_e": 3.14}, "Sc": {"coordination": 4.0, "bond_A": 2.078, "bader_charge_e": 1.88}, "Ca": {"coordination": 4.1, "bond_A": 2.251, "bader_charge_e": 1.43}, "N": {"coordination": 3.7, "bond_A": 1.926, "bader_charge_e": -2.32}}}, "r²SCAN": {"a_A": 3.243, "c_A": 5.032}, "PBEsol": {"a_A": 3.245, "c_A": 5.009}, "LDA": {"a_A": 3.221, "c_A": 4.961}, "gap_eV": {"r²SCAN+rVV10": 3.31, "r²SCAN": 3.33, "PBEsol": 2.89, "LDA": 2.87, "HSE06": 4.22}}, "layered hexagonal (held flat)": {"r²SCAN+rVV10": {"a_A": 3.419, "c_A": 4.267, "c_over_a": 1.248, "mean_u": 0.5, "least_and_most_buckling_of_a_column_A": [0.0, 0.0], "volume_per_cation_site_A3": 21.59, "by_element": {"Al": {"coordination": 4.5, "bond_A": 1.968, "bader_charge_e": 2.51}, "Si": {"coordination": 4.5, "bond_A": 1.86, "bader_charge_e": 3.11}, "Sc": {"coordination": 4.8, "bond_A": 2.11, "bader_charge_e": 1.88}, "Ca": {"coordination": 4.9, "bond_A": 2.239, "bader_charge_e": 1.39}, "N": {"coordination": 4.4, "bond_A": 1.995, "bader_charge_e": -2.33}}}, "r²SCAN": {"a_A": 3.424, "c_A": 4.273}, "PBEsol": {"a_A": 3.426, "c_A": 4.256}, "LDA": {"a_A": 3.399, "c_A": 4.216}, "gap_eV": {"r²SCAN+rVV10": 2.25, "r²SCAN": 2.27, "PBEsol": 1.84, "LDA": 1.79, "HSE06": 3.1}, "last_filled_and_first_empty_levels'_shifts_from_the_wurtzite_phase_eV": {"HSE06": [0.91, -0.2]}}, "rock salt": {"search": "PET-MAD relaxed 51 starts, of which 51 kept this phase, and r²SCAN+rVV10 refined 2.", "r²SCAN+rVV10": {"a_A": 4.2, "volume_per_cation_site_A3": 18.52, "by_element": {"Al": {"coordination": 5.8, "bond_A": 2.059, "bader_charge_e": 2.52}, "Sc": {"coordination": 5.9, "bond_A": 2.163, "bader_charge_e": 1.89}, "Ca": {"coordination": 5.9, "bond_A": 2.255, "bader_charge_e": 1.36}, "Si": {"coordination": 5.9, "bond_A": 1.973, "bader_charge_e": 3.08}, "N": {"coordination": 5.7, "bond_A": 2.079, "bader_charge_e": -2.34}}}, "r²SCAN": {"a_A": 4.206}, "PBEsol": {"a_A": 4.199}, "LDA": {"a_A": 4.164}, "gap_eV": {"r²SCAN+rVV10": 1.74, "r²SCAN": 1.76, "PBEsol": 1.29, "LDA": 1.21, "HSE06": 2.58}, "last_filled_and_first_empty_levels'_shifts_from_the_wurtzite_phase_eV": {"HSE06": [1.04, -0.59]}}, "zinc blende": {"search": "PET-MAD relaxed 51 starts, of which 51 kept this phase, and r²SCAN+rVV10 refined 2.", "r²SCAN+rVV10": {"a_A": 4.516, "volume_per_cation_site_A3": 23.02, "by_element": {"Al": {"coordination": 4.0, "bond_A": 1.911, "bader_charge_e": 2.48}, "Sc": {"coordination": 3.9, "bond_A": 2.06, "bader_charge_e": 1.85}, "Ca": {"coordination": 4.0, "bond_A": 2.225, "bader_charge_e": 1.4}, "Si": {"coordination": 4.0, "bond_A": 1.79, "bader_charge_e": 3.12}, "N": {"coordination": 3.7, "bond_A": 1.934, "bader_charge_e": -2.31}}}, "r²SCAN": {"a_A": 4.522}, "PBEsol": {"a_A": 4.519}, "LDA": {"a_A": 4.482}, "gap_eV": {"r²SCAN+rVV10": 2.82, "r²SCAN": 2.85, "PBEsol": 2.37, "LDA": 2.36, "HSE06": 3.59}, "last_filled_and_first_empty_levels'_shifts_from_the_wurtzite_phase_eV": {"HSE06": [0.1, -0.53]}}}, "r²SCAN+rVV10_structure_of_the_wurtzite_phase": {"cell_A": [[9.718, 0.0, 0.0], [0.0, 11.221, 0.0], [0.0, 0.0, 10.038]], "fractional_positions": {"Al": "0.0013 0.0037 0.0026; 0.1621 0.2478 0.0019; 0.9995 0.1633 0.2510; 0.1601 0.4048 0.2464; 0.9938 0.0015 0.5012; 0.1533 0.2547 0.5008; 0.9954 0.1693 0.7549; 0.0011 0.4914 0.9911; 0.1592 0.9218 0.2585; 0.9952 0.4958 0.5089; 0.1574 0.7525 0.5150; 0.9896 0.6650 0.7465; 0.1599 0.9227 0.7479; 0.3315 0.1744 0.2652; 0.5027 0.4119 0.2631; 0.5087 0.2478 0.5003; 0.3300 0.4931 0.0050; 0.5014 0.7566 0.9966; 0.5079 0.9236 0.2598; 0.5094 0.7520 0.5061; 0.5025 0.9146 0.7458; 0.8408 0.2421 0.9994; 0.6687 0.1635 0.2582; 0.6750 0.9982 0.5051; 0.8345 0.2492 0.5030; 0.6745 0.1644 0.7495; 0.8342 0.7577 0.9973; 0.8338 0.9234 0.2532; 0.6795 0.5025 0.5061; 0.8358 0.7524 0.5091; 0.6782 0.6794 0.7542; 0.8416 0.9196 0.7505", "Si": "0.1573 0.4115 0.7546; 0.8426 0.4091 0.7546", "Sc": "0.1580 0.7524 0.9812; 0.3261 0.9980 0.0141; 0.4996 0.2498 0.0024; 0.3322 0.9952 0.4810; 0.3286 0.1632 0.7377; 0.4998 0.4146 0.7318; 0.3352 0.6755 0.2375; 0.3217 0.4979 0.4814; 0.3338 0.6655 0.7441; 0.6719 0.9935 0.9938; 0.8336 0.4083 0.2497; 0.6668 0.6752 0.2481", "Ca": "0.0035 0.6652 0.2504; 0.6709 0.5049 0.9834", "N": "0.0006 0.0036 0.1947; 0.1661 0.2427 0.1937; 0.9966 0.1654 0.4432; 0.1417 0.4099 0.4343; 0.9990 0.0097 0.6897; 0.1450 0.2649 0.6930; 0.0026 0.1649 0.9435; 0.1659 0.4129 0.9316; 0.0093 0.4771 0.1725; 0.1785 0.7759 0.1800; 0.9985 0.6605 0.4808; 0.1444 0.9089 0.4461; 0.9995 0.4859 0.7030; 0.1516 0.7560 0.7096; 0.9788 0.6521 0.9374; 0.1548 0.9294 0.9325; 0.3336 0.0073 0.2349; 0.5015 0.2476 0.2171; 0.3279 0.1860 0.4586; 0.5152 0.4151 0.4633; 0.3320 0.9840 0.6897; 0.5151 0.2379 0.6888; 0.3202 0.1691 0.9443; 0.4747 0.4134 0.9301; 0.3306 0.4818 0.2048; 0.5005 0.7727 0.1847; 0.3317 0.6837 0.4606; 0.5211 0.9111 0.4470; 0.2983 0.4860 0.6887; 0.5154 0.7514 0.6922; 0.3443 0.6565 0.9569; 0.4907 0.9130 0.9321; 0.6667 0.0052 0.2033; 0.8326 0.2324 0.1889; 0.6729 0.1638 0.4493; 0.8353 0.4137 0.4584; 0.6734 0.9995 0.6981; 0.8350 0.2573 0.6938; 0.6807 0.1703 0.9351; 0.8586 0.3954 0.9249; 0.6551 0.4957 0.2092; 0.8268 0.7726 0.1820; 0.6728 0.6662 0.4593; 0.8351 0.9164 0.4459; 0.7002 0.5026 0.7065; 0.8366 0.7580 0.6959; 0.6677 0.6984 0.9379; 0.8543 0.9162 0.9361"}}, "run_times": ["one phase's search with PET-MAD, and its r²SCAN+rVV10 relaxations in our DFT code, 6 runs (96 atoms): 98 to 490 s each on 8 vCPUs (AMD EPYC 9755, Intel Xeon, Intel Xeon 6975P-C).", "one route's r²SCAN+rVV10 relaxations and elastic bands in our DFT code, with starts and steps from PET-MAD (96 atoms): 621 s on 8 vCPUs (AMD EPYC 9755).", "r²SCAN+rVV10 single points in our DFT code, with a search for lower electronic states and Bader charges (96 atoms): 609 s on 8 vCPUs (AMD EPYC 9755).", "the phases, bands and saddle relaxed again in r²SCAN, in our DFT code, with steps from PET-MAD (96 atoms): 587 s on 8 vCPUs (AMD EPYC 9755).", "r²SCAN single points in our DFT code, with a search for lower electronic states (96 atoms): 288 s on 8 vCPUs (AMD EPYC 9755).", "the phases, bands and saddle relaxed again in PBEsol, in our DFT code, with steps from PET-MAD (96 atoms): 352 s on 8 vCPUs (AMD EPYC 9755).", "PBEsol single points in our DFT code, with a search for lower electronic states (96 atoms): 64 s on 8 vCPUs (AMD EPYC 9755).", "the phases, bands and saddle relaxed again in LDA, in our DFT code, with steps from PET-MAD (96 atoms): 368 s on 8 vCPUs (AMD EPYC 9755).", "LDA single points in our DFT code, with a search for lower electronic states (96 atoms): 69 s on 8 vCPUs (AMD EPYC 9755).", "HSE06 single points in our DFT code, with a search for lower electronic states (96 atoms): 45 s on one H100."]}